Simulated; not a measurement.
{"formula": "Ta3Mo2Au", "space_group": "P4/mmm", "property": "Mössbauer parameters", "of": {"nucleus": "197Au"}, "method": {"name": "r²SCAN", "program": "dft", "known_error": "Those of linear gold(I) were 11 to 38% too small, and those of square-planar gold(III) up to 1.9 mm/s off, most of all where the measured one is near zero."}, "notes": ["Spin–orbit coupling is left out, which can move the gradients at and beside Ta and Au. In our tests it moved some heavy elements' by next to nothing, and Bi's in Bi₂Se₃ by over half.", "The line was fitted to shifts from −1.47 to +2.45 mm/s, so one outside that range may be further off."], "structure": {"cell": {"a": 3.276, "c": 9.531}, "sites": [["Ta", "1a", 0, 0, 0], ["Ta", "2g", 0, 0, 0.3214], ["Mo", "2h", 0.5, 0.5, 0.1696], ["Au", "1d", 0.5, 0.5, 0.5]], "relaxed_in": "r²SCAN", "starting_structure": "a calculated one from the Alexandria database"}, "values": {"sites": {"Au": {"isomer_shift_mm_per_s": null, "quadrupole_splitting_mm_per_s": -1.65, "Vzz_1e21_V_per_m2": -15.6, "asymmetry": 0, "Vzz_axis": "along c (towards a neighbouring Mo)"}}}, "ground_state": {"method": "r²SCAN", "program": "dft", "energy_above_hull_meV_per_atom": 61, "magnetic_order": "none"}, "notes_on_the_results": {"notes": ["The parameters are for atoms at rest. Velocities are for the γ ray of 77.3 keV. The splitting has the sign of eQVzz, for the ground level's tabulated quadrupole moment Q of +547 mb (Stone, IAEA, INDC(NDS)-0833, 2021).", "At Au the isomer shift comes out as +4.86 mm/s.", "By Löwdin's projections in the DFT code, Au's d orbitals hold 9.47 electrons, and dxy + dx²−y² − (dxz + dyz)/2 − dz² is +0.04, with z along the axis of Vzz. These counts move charge from anions to cations, so they compare only between sites with like neighbours, and to about 0.03 electron. A positive imbalance makes Vzz more positive, but uneven p orbitals, which aren't counted, often outweigh it.", "The isomer shift is against a source in Pt, from the density at the nucleus by a straight line that is fitted to the measured shifts of 12 sites. It misses those by nearly a fifth of their range, so the shift isn't given as a value."]}, "run_times": {"this_property": ["r²SCAN single point with electric field gradients (6 atoms, 3,888 k-points): 3.2 min on 4 vCPUs (Intel Xeon).", "r²SCAN single point with electric field gradients on a coarser k-mesh as a check (6 atoms, 1,800 k-points): 48 s on 4 vCPUs (Intel Xeon).", "r²SCAN single point (6 atoms, 864 k-points): 7 s on 4 vCPUs (AMD EPYC).", "Together these used 17 vCPU-minutes."]}}